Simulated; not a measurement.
{"formula": "MgSn(BO3)2", "space_group": "R-3", "property": "shifts of the vibrations at Γ with pressure", "method": {"name": "harmonic modes at Γ, from force constants by perturbation theory in r²SCAN, in cells with 2% less and more volume, with the shape and atoms relaxed", "program": "The DFT code, with our own scripts for the modes and their slopes", "known_error": "In our tests on 14 insulators without moments, half of 62 measured slopes, all under 10 cm⁻¹ per GPa, were met within 0.4, and nine in ten within 1.1."}, "notes": ["A Grüneisen parameter is −d ln ν/d ln V, and a slope is that times the frequency over the bulk modulus, both at zero pressure and 0 K.", "Polar modes are taken at their transverse frequencies.", "In our tests, two codes' Grüneisen parameters differed by up to 0.15 for lines above 170 cm⁻¹, and mostly by up to 0.4 for those from 90 to 150, and none under 90 was compared.", "The values leave out spin–orbit coupling.", "The remaining notes are on the crystal's structure and ground state.", "The gap in r²SCAN is typically 20 to 30% too narrow, by our tests."], "structure": {"cell": {"a": 4.715, "c": 14.937}, "sites": [["Mg", "3a", 0, 0, 0], ["Sn", "3b", 0, 0, 0.5], ["B", "6c", 0, 0, 0.248], ["O", "18f", 0.0024, 0.2932, 0.2485]], "relaxed_in": "r²SCAN", "starting_structure": "a calculated one from the Materials Project"}, "values": {"highest_mode_slope_cm-1_per_GPa": 4.8, "highest_mode_gruneisen_parameter": 0.57, "least_gruneisen_parameter_of_modes_from_50_cm-1": -0.09, "modes": [{"frequency_cm-1": 218, "symmetry": "Eu", "allowed_in": "infrared", "gruneisen_parameter": -0.09, "slope_cm-1_per_GPa": -0.1, "kinetic_energy_and_motion": "O 63%, Sn 26%"}, {"frequency_cm-1": 243, "symmetry": "Au", "allowed_in": "infrared", "gruneisen_parameter": 0.11, "slope_cm-1_per_GPa": 0.2, "kinetic_energy_and_motion": "O 66%, Sn 23%"}, {"frequency_cm-1": 259, "symmetry": "Eg", "allowed_in": "Raman", "gruneisen_parameter": 1.31, "slope_cm-1_per_GPa": 2.3, "kinetic_energy_and_motion": "O 87%; shifts BO₃ groups"}, {"frequency_cm-1": 296, "symmetry": "Eu", "allowed_in": "infrared", "gruneisen_parameter": 1.79, "slope_cm-1_per_GPa": 3.6, "kinetic_energy_and_motion": "Mg 63%, O 24%"}, {"frequency_cm-1": 338, "symmetry": "Au", "allowed_in": "infrared", "gruneisen_parameter": 2.05, "slope_cm-1_per_GPa": 4.7, "kinetic_energy_and_motion": "Mg 82%, Sn 18%; stretches Mg–O"}, {"frequency_cm-1": 344, "symmetry": "Ag", "allowed_in": "Raman", "gruneisen_parameter": 1.02, "slope_cm-1_per_GPa": 2.4, "kinetic_energy_and_motion": "O 84%, B 16%; shifts BO₃ groups"}, {"frequency_cm-1": 388, "symmetry": "Eu", "allowed_in": "infrared", "gruneisen_parameter": 2.09, "slope_cm-1_per_GPa": 5.5, "kinetic_energy_and_motion": "O 58%, Mg 20%; stretches Mg–O"}, {"frequency_cm-1": 400, "symmetry": "Eg", "allowed_in": "Raman", "gruneisen_parameter": 1.51, "slope_cm-1_per_GPa": 4.1, "kinetic_energy_and_motion": "O 96%; turns BO₃ groups"}, {"frequency_cm-1": 443, "symmetry": "Au", "allowed_in": "infrared", "gruneisen_parameter": 1.84, "slope_cm-1_per_GPa": 5.5, "kinetic_energy_and_motion": "O 71%; turns BO₃ groups"}, {"frequency_cm-1": 476, "symmetry": "Ag", "allowed_in": "Raman", "gruneisen_parameter": 1.49, "slope_cm-1_per_GPa": 4.8, "kinetic_energy_and_motion": "O 77%, B 23%; turns BO₃ groups"}, {"frequency_cm-1": 659, "symmetry": "Eg", "allowed_in": "Raman", "gruneisen_parameter": 0.57, "slope_cm-1_per_GPa": 2.6, "kinetic_energy_and_motion": "O 93%; bends BO₃ groups"}, {"frequency_cm-1": 681, "symmetry": "Eu", "allowed_in": "infrared", "gruneisen_parameter": 0.73, "slope_cm-1_per_GPa": 3.4, "kinetic_energy_and_motion": "O 91%; bends BO₃ groups"}, {"frequency_cm-1": 717, "symmetry": "Au", "allowed_in": "infrared", "gruneisen_parameter": -0.08, "slope_cm-1_per_GPa": -0.4, "kinetic_energy_and_motion": "B 73%, O 27%; bends BO₃ groups"}, {"frequency_cm-1": 746, "symmetry": "Ag", "allowed_in": "Raman", "gruneisen_parameter": 0.05, "slope_cm-1_per_GPa": 0.2, "kinetic_energy_and_motion": "B 61%, O 39%; bends BO₃ groups"}, {"frequency_cm-1": 939, "symmetry": "Ag", "allowed_in": "Raman", "gruneisen_parameter": 0.45, "slope_cm-1_per_GPa": 2.9, "kinetic_energy_and_motion": "O 100%; stretches B–O symmetrically"}, {"frequency_cm-1": 950, "symmetry": "Au", "allowed_in": "infrared", "gruneisen_parameter": 0.49, "slope_cm-1_per_GPa": 3.1, "kinetic_energy_and_motion": "O 100%; stretches B–O symmetrically"}, {"frequency_cm-1": 1246, "symmetry": "Eu", "allowed_in": "infrared", "gruneisen_parameter": 0.54, "slope_cm-1_per_GPa": 4.6, "kinetic_energy_and_motion": "B 74%, O 26%; stretches B–O antisymmetrically"}, {"frequency_cm-1": 1247, "symmetry": "Eg", "allowed_in": "Raman", "gruneisen_parameter": 0.57, "slope_cm-1_per_GPa": 4.8, "kinetic_energy_and_motion": "B 76%, O 24%; stretches B–O antisymmetrically"}], "bulk_modulus_GPa": 148, "percent_change_of_axes_for_1_percent_of_volume": {"a": 0.23, "c": 0.54}}, "ground_state": {"method": "r²SCAN", "program": "dft", "energy_above_hull_meV_per_atom": 0, "magnetic_order": "none"}, "notes_on_the_results": {"notes": ["A separate calculation of its harmonic spectrum, by frozen waves, found no imaginary mode at its own wavevectors."]}, "run_times": {"this_property": ["r²SCAN relaxation in a fixed cell, 5 runs (10 atoms, 448 k-points): from 6 s (1 step) to 11 s (5 steps) on 16 vCPUs (AMD EPYC), summing to 41 s.", "r²SCAN DFPT Γ-point phonons with their ground state, 3 runs (10 atoms, 100 k-points): 9 to 11 s each on 16 vCPUs (AMD EPYC), summing to 31 s.", "Together these used 19 vCPU-minutes."]}}